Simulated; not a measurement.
{"formula": "AgAuTe4", "space_group": "P2/c", "property": "the elastic constants, and the bulk, shear and Young's moduli, in HSE06", "method": {"name": "small strains in HSE06, starting from the crystal as relaxed in HSE06", "program": "dft", "run_in": "HSE06", "as_run": ["The DFT code strained the relaxed crystal in HSE06. Its stresses aren't corrected for its coarse k-mesh, since r²SCAN may not hold this insulator's state."], "by_quantity": ["bulk modulus: HSE06, Hill's mean"], "in_general": "The crystal is relaxed in HSE06, with D3 dispersion if its ground state is in HSE06+D3 or has layers, chains or molecules, and strained slightly along each independent direction, in its magnetic order. Each cell's atoms are relaxed on a coarse k-mesh, and r²SCAN's change of stress on a fine one corrects for that, except in magnetic, correlated or nearly gapless insulators. The moduli are Hill's means at 0 K. The DFT code relaxes the crystal and each strained cell's atoms, and gives the stresses. Our own scripts combine them and fit the constants."}, "notes": ["The DFT code strained the relaxed crystal in HSE06. Its stresses aren't corrected for its coarse k-mesh, since r²SCAN may not hold this insulator's state."], "structure": {"cell": {"a": 9.018, "b": 4.657, "c": 10.143, "beta": 123.8}, "sites": [["Ag", "2e", 0, 0.0416, 0.25], ["Au", "2b", 0.5, 0.5, 0], ["Te", "4g", 0.2089, 0.4634, 0.2052], ["Te", "4g", 0.3061, 0.1176, 0.0423]], "relaxed_in": "HSE06", "starting_structure": "a measured one from the Crystallography Open Database"}, "values": {"bulk_modulus_in_HSE06_in_GPa": 29, "shear_modulus_in_HSE06_in_GPa": 18, "Young's_modulus_in_HSE06_in_GPa": 44}, "notes_on_the_results": {"notes": ["Elastic constants in GPa (atoms relaxed under strains of about 1%, x along a and y in the plane of a and b): C₁₁ = 58.0, C₁₂ = 20.8, C₁₃ = 19.6, C₂₂ = 30.6, C₂₃ = 16.5, C₃₃ = 74.4, C₄₄ = 14.3, C₅₅ = 23.7, C₆₆ = 22.4, C₁₅ = −3.9, C₂₅ = −3.7, C₃₅ = 4.6, C₄₆ = −4.1.", "A polycrystal, by Hill's mean: bulk modulus 28.6 GPa, shear modulus 17.6 GPa, Young's modulus 43.8 GPa, Poisson's ratio 0.25."]}, "run_times": {"this_calculation": ["HSE06 relaxation in a fixed cell for the elastic constants, 5 runs (12 atoms, 45 k-points): from 35 s (4 steps) to 2.1 min (6 steps) on 16 vCPUs, summing to 6.6 min.", "HSE06 relaxation in a fixed cell for the elastic constants, 4 runs (12 atoms, 45 k-points): from 36 s to 68 s (both of those: 5 steps) on 32 vCPUs, summing to 3.1 min.", "Together these used 3.4 vCPU-hours."]}}